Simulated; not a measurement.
{"formula": "SrTiN2", "space_group": "P4/nmm", "property": "point defect", "of": {"defect": "interstitial Ti"}, "method": {"name": "DD-RSH-CAM supercell at one k-point, with the atoms held where r²SCAN left them after a search in PBEsol, and corrected for its size", "program": "VASP 6.6.1, with our DFT code for the band gap and the permittivities, and pydefect 0.10.1 for the correction", "known_error": "This sort of defect wasn't checked systematically, but donors' levels deeper than 0.1 eV were 0.4 eV from measured ones on average, and anion vacancies' 0.2 eV."}, "notes": ["Charges from +4 to +2 were calculated, in a supercell of 64 atoms whose images lie 10.9 Å apart. There, at one mean-value k-point, away from Γ, VASP relaxed ten defect structures with PBEsol, and then, with r²SCAN, the best at each charge that the defect held. A relaxation stops, often at its first step in the second functional, once it is predicted to gain under 4 meV more in the first or 8 meV in the second, and that gain is counted. One that runs out of steps may have up to 50 meV left. The size correction (after Kumagai and Oba) uses a static permittivity of 19 to 28 by axis.", "Only its likeliest places were calculated, so a lower one may have been missed.", "The remaining notes are on the crystal's structure and ground state.", "The gap in r²SCAN is typically 20 to 30% too narrow, by our tests."], "caution": "Some of these results are doubtful; see the notes after them.", "structure": {"origin_choice": 2, "cell": {"a": 3.879, "c": 7.706}, "sites": [["Sr", "2c", 0.25, 0.25, 0.3382], ["Ti", "2c", 0.25, 0.25, 0.9133], ["N", "2a", 0.75, 0.25, 0], ["N", "2c", 0.25, 0.25, 0.6765]], "relaxed_in": "r²SCAN", "starting_structure": "a calculated one from the Materials Project"}, "values": {"stable_charges": null, "transition_levels": null}, "ground_state": {"method": "r²SCAN", "program": "our DFT code", "energy_above_hull_meV_per_atom": 0, "magnetic_order": "none"}, "notes_on_the_results": {"notes": ["VASP then ran DD-RSH-CAM on two of the defect's structures and on the perfect cell, with the atoms held. Those are the states that were stable in r²SCAN or might become so, with any other spin that lay lowest in PBEsol but that neither of the two could hold, and the hybrid hasn't tested any other charge. The valence-band top is the perfect cell's highest level, moved by r²SCAN's step from its k-point to the true top, and the gap of 2.3 eV is DD-RSH-CAM's by our DFT code. DD-RSH-CAM's share of exact exchange falls from 100% at short range to 14% at long range, which is the inverse of the crystal's electronic permittivity, and is half way between at 0.3 Å. Where a band edge is made of d levels whose shell isn't full, DD-RSH-CAM's gap can be far too wide: by 1 to 3 eV in the monoxides from MnO to NiO (Liu et al., 2020, J. Phys.: Condens. Matter 32, 015502). In our tests it is 0.7 eV too wide in TiO₂, whose shell is empty, and in LiCoO₂, whose cobalt has no moment, it is 6.5 eV where HSE06 gives 4.2.", "Its levels in DD-RSH-CAM aren't settled, since at a charge of +3 a carrier has a wide orbital, which in so small a cell gains up to 0.3 eV too much by exchange with itself.", "Counting from the valence-band top, the study from r²SCAN's energies, in HSE06's gap of 2.0 eV, has (+4/+3) shallow, about 0.11 eV from the conduction-band bottom by a hydrogen-like model; (+3/+2) shallow, about 0.064 eV from the conduction-band bottom by a hydrogen-like model; (+2/+1) shallow, about 0.029 eV from the conduction-band bottom by a hydrogen-like model; (+1/0) shallow, under 0.01 eV from the conduction-band bottom by a hydrogen-like model.", "These further numbers aren't settled. By DD-RSH-CAM's own states, at +4 and +3, (+4/+3) lies 0.14 eV below the conduction-band bottom. The energy of so spread an electron depends on the cell. At its one k-point, the perfect crystal's lowest empty level lies 0.71 eV above the conduction-band bottom, and the electron gains up to 0.26 eV by exchange with itself."]}, "run_times": {"this_property": ["Our DFT code, r²SCAN DFPT permittivity and Born charges with their ground state (8 atoms, 192 k-points, further k-points of its own for the field's response): 19 s on 16 vCPUs (AMD EPYC).", "Our DFT code, RPA@r²SCAN dielectric matrix at one q-point with its ground state (8 atoms, 4 k-points, 1,041 empty bands, 150 eV screening cutoff): 9 s on 16 vCPUs (AMD EPYC).", "Our DFT code, DD-RSH-CAM single point (8 atoms, 128 k-points): 23 s on 16 vCPUs (AMD EPYC).", "Our DFT code, DD-RSH-CAM's screened stand-in single point with band energies (8 atoms, 128 k-points, bands at 4 k-points): 55 s on 16 vCPUs (AMD EPYC).", "Our DFT code, r²SCAN single point (8 atoms, 72 k-points): 4 s on 4 vCPUs (AMD EPYC).", "Our DFT code, HSE06 single point with band energies (8 atoms, 128 k-points, bands at 4 k-points): 36 s on 16 vCPUs (Intel Xeon).", "Our DFT code, r²SCAN single point with band energies (8 atoms, 216 k-points, bands at 4 k-points): 6 s on 4 vCPUs (Intel Xeon 6975P-C).", "Our DFT code, r²SCAN DFPT Γ-point phonons, permittivity and Born charges with their ground state (8 atoms, 192 k-points, further k-points of its own for the field's response): 53 s on 4 vCPUs (Intel Xeon 6975P-C).", "pydefect, finite-size charge corrections, 16 runs: 2 to 4 s each on 4 vCPUs (AMD EPYC), summing to 38 s.", "Its runs, timed or not, include those on the perfect crystal, and the semilocal search for the defect's structures."]}}